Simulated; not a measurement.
{"material": "amorphous DyLaO₃ on GaN", "family": "amorphous insulators on GaN and silicon carbide", "design": {"channel": "GaN", "host": "La", "guest": "Dy", "share": 0.5, "nitrogen": 0}, "what": "one cell of amorphous DyLaO₃", "formula": "Dy19La19O57", "method": "Quenched from the melt with the learned potential PET-MAD, which also gave the vibrations, and relaxed with its cell in r²SCAN (our DFT code). The gap with vibrations is from one snapshot, so its difference from the gap at rest is noisy. A gap is at Γ. It passes over one filled level for every 20 anions, and up to as many empty ones that are spread over fewer than ten atoms. The optical permittivity is from r²SCAN in VASP.", "check_against_measurements": {"summary": "Barriers for holes were compared with 18 photoemission values from three groups, mostly of simple oxides on GaN. A change of insulator within one group's values was 0.63 eV off, against 1.03 eV for predicting no change, but among the metal oxides alone it was hardly better than predicting no change. Barriers for electrons failed the same check (1.6 eV off, no better than no change), and oxynitrides, the interface's own dipole and the other properties are unchecked.", "properties": {"barrier for holes": {"bar": "missed, with an error in a change of 0.63 eV, where 0.5 was allowed and predicting no change gives 1.03", "least_change_taken_as_resolved": "0.65 eV"}}, "failed": {"barrier for electrons": "an error in a change of 1.63 eV, against a bar of 0.50 and 1.60 for predicting no change"}}, "known_limit": "Against 12 measured cases on GaN and SiC, ten of this method's conduction edges were within about 0.8 eV, as often high as low. MgO's was about 3 eV too low, and that of an oxide of Al and Ti 1.5 eV too high. So a change in the barrier for electrons between insulators was no better than predicting none. Where our DFT code holds a lanthanide's 4f shell in the core, it uses pslibrary's PAW files with an added f projector. That projector was set by agreement with VASP, so a repeat in VASP isn't wholly independent.", "caveats": ["The learned potential treated Dy as Y. DFT has Dy with its 4f shell in the core, so the edges leave out any 4f levels.", "By our own rule, a cell is partly crystallised if its cations' strongest Bragg peak is over half a perfect crystal's. Glassy ones have 0.15 to 0.4 of it, and some lie between.", "The hybrid's gaps of these glasses can miss those of real films by about 2 eV either way. Silica's is 9.9 eV against a measured 8.9 (Afanas'ev and Stesmans, 2000), and MgO's barriers on GaN are 2.3 eV for holes and 0.1 for electrons, against a measured 1.2 and 2.8 (Supardan and colleagues, 2019)."], "quench_ps": 13.8, "partly_crystallised": false, "density_g_cm3": 7.013, "optical_permittivity_zz": 4.073, "gap_ev": {"r2scan": 3.829, "hse06": 4.825, "dielectric_dependent_pbe0": 5.521, "dielectric_dependent_pbe0_with_vibrations": 5.119}, "cations": {"Dy": {"anions_around": 6.105, "median_bond_angstrom": 2.286}, "La": {"anions_around": 6.158, "median_bond_angstrom": 2.442}}, "largest_force_left_ev_angstrom": 0.045, "structure_from_learned_potential": {"lattice_angstrom": [[11.621, 0.0, 0.0], [0.0, 11.621, 0.0], [0.0, 0.0, 11.621]], "sites_fractional": [["O", 0.0482, 0.6748, 0.4277], ["O", 0.5321, 0.1509, 0.2078], ["La", 0.0131, 0.4139, 0.5451], ["Dy", 0.0829, 0.0452, 0.5226], ["Dy", 0.4058, 0.7205, 0.7777], ["O", 0.9927, 0.5759, 0.8944], ["La", 0.3934, 0.9898, 0.9478], ["O", 0.7387, 0.8163, 0.3719], ["Dy", 0.6514, 0.6081, 0.6941], ["La", 0.1036, 0.032, 0.0835], ["La", 0.3373, 0.7173, 0.1426], ["Dy", 0.5849, 0.317, 0.1519], ["O", 0.5889, 0.7837, 0.7585], ["O", 0.2178, 0.7022, 0.7626], ["Dy", 0.9378, 0.6748, 0.7393], ["La", 0.3547, 0.0688, 0.2503], ["La", 0.032, 0.5415, 0.266], ["O", 0.0754, 0.5661, 0.661], ["O", 0.4482, 0.4588, 0.1672], ["O", 0.9899, 0.3623, 0.3309], ["O", 0.9471, 0.9294, 0.4222], ["La", 0.3625, 0.4789, 0.3475], ["Dy", 0.6564, 0.7705, 0.9451], ["O", 0.3885, 0.7473, 0.5869], ["O", 0.9633, 0.1564, 0.2037], ["Dy", 0.8676, 0.7136, 0.4737], ["O", 0.2016, 0.4232, 0.2335], ["O", 0.0069, 0.8263, 0.8568], ["La", 0.5182, 0.7742, 0.4275], ["O", 0.8972, 0.5646, 0.1165], ["O", 0.2979, 0.6828, 0.3593], ["Dy", 0.781, 0.9685, 0.5284], ["Dy", 0.2143, 0.6633, 0.5533], ["La", 0.9837, 0.7323, 0.0399], ["La", 0.281, 0.3596, 0.0603], ["O", 0.2378, 0.1029, 0.6325], ["Dy", 0.1624, 0.89, 0.7621], ["O", 0.7549, 0.0933, 0.3797], ["O", 0.3352, 0.2583, 0.3692], ["La", 0.8804, 0.9818, 0.8271], ["La", 0.129, 0.1964, 0.7953], ["Dy", 0.1354, 0.2442, 0.3053], ["La", 0.9338, 0.2794, 0.0335], ["O", 0.4637, 0.2134, 0.5859], ["O", 0.9878, 0.3097, 0.7112], ["O", 0.2208, 0.1826, 0.1352], ["O", 0.4885, 0.3432, 0.9731], ["O", 0.4992, 0.5471, 0.7958], ["O", 0.8327, 0.3137, 0.5131], ["O", 0.1696, 0.0416, 0.3431], ["O", 0.4925, 0.1121, 0.8284], ["O", 0.3654, 0.9067, 0.7767], ["O", 0.7742, 0.6544, 0.8403], ["La", 0.3689, 0.9683, 0.5804], ["Dy", 0.7109, 0.4566, 0.4831], ["O", 0.5937, 0.964, 0.5578], ["O", 0.278, 0.3444, 0.7461], ["La", 0.1285, 0.837, 0.3313], ["O", 0.9993, 0.8909, 0.1756], ["O", 0.6565, 0.5795, 0.0321], ["O", 0.029, 0.0288, 0.7044], ["O", 0.1317, 0.696, 0.168], ["La", 0.4891, 0.3133, 0.7689], ["O", 0.1162, 0.3495, 0.9462], ["O", 0.2413, 0.4673, 0.5061], ["O", 0.8264, 0.5617, 0.3622], ["O", 0.2055, 0.0218, 0.9039], ["O", 0.292, 0.551, 0.9729], ["O", 0.1073, 0.2344, 0.4931], ["O", 0.7619, 0.0862, 0.6891], ["O", 0.5176, 0.7051, 0.2396], ["O", 0.8314, 0.5752, 0.6062], ["O", 0.4615, 0.76, 0.9727], ["O", 0.1761, 0.8725, 0.5593], ["Dy", 0.6014, 0.9833, 0.747], ["Dy", 0.803, 0.2782, 0.7047], ["O", 0.6012, 0.6092, 0.5075], ["O", 0.8037, 0.3362, 0.8881], ["O", 0.6571, 0.3998, 0.6676], ["Dy", 0.286, 0.2775, 0.5569], ["O", 0.8508, 0.824, 0.6354], ["Dy", 0.8327, 0.2605, 0.3187], ["Dy", 0.161, 0.5119, 0.8297], ["La", 0.7102, 0.6427, 0.2171], ["Dy", 0.4836, 0.5324, 0.9822], ["O", 0.7718, 0.3207, 0.146], ["O", 0.4333, 0.9677, 0.3928], ["O", 0.9779, 0.1137, 0.9428], ["O", 0.2901, 0.9155, 0.1261], ["Dy", 0.8146, 0.5108, 0.9529], ["O", 0.6345, 0.339, 0.3498], ["O", 0.6955, 0.9478, 0.9053], ["La", 0.5623, 0.1591, 0.4246], ["La", 0.8262, 0.9528, 0.2417], ["O", 0.7828, 0.7932, 0.1014]]}, "structure_after_r2scan": {"lattice_angstrom": [[11.906, -0.235, -0.074], [-0.235, 11.272, -0.103], [-0.074, -0.103, 11.718]], "sites_fractional": [["O", 0.0486, 0.6721, 0.4266], ["O", 0.5229, 0.1521, 0.2097], ["La", 0.0089, 0.4127, 0.5421], ["Dy", 0.0883, 0.0385, 0.525], ["Dy", 0.4068, 0.7132, 0.7807], ["O", 0.9854, 0.5668, 0.8931], ["La", 0.3996, 0.0019, 0.9459], ["O", 0.7426, 0.8139, 0.379], ["Dy", 0.6515, 0.6095, 0.6954], ["La", 0.1093, 0.0266, 0.0727], ["La", 0.3405, 0.7191, 0.1384], ["Dy", 0.5825, 0.3183, 0.1504], ["O", 0.5886, 0.7826, 0.7631], ["O", 0.2229, 0.696, 0.7624], ["Dy", 0.9333, 0.6675, 0.743], ["La", 0.3474, 0.0772, 0.2597], ["La", 0.0316, 0.5407, 0.2631], ["O", 0.0692, 0.572, 0.6604], ["O", 0.4429, 0.4551, 0.1649], ["O", 0.9876, 0.3595, 0.3332], ["O", 0.9486, 0.9246, 0.4297], ["La", 0.3559, 0.4856, 0.3435], ["Dy", 0.6598, 0.7714, 0.9503], ["O", 0.3914, 0.744, 0.5933], ["O", 0.9534, 0.1513, 0.2008], ["Dy", 0.8753, 0.7173, 0.4757], ["O", 0.1946, 0.4255, 0.2299], ["O", 0.0162, 0.8226, 0.8581], ["La", 0.5133, 0.778, 0.4371], ["O", 0.8969, 0.5613, 0.1176], ["O", 0.2942, 0.6946, 0.3578], ["Dy", 0.7827, 0.9698, 0.5228], ["Dy", 0.2147, 0.6672, 0.558], ["La", 0.9839, 0.7288, 0.0393], ["La", 0.2748, 0.3611, 0.0588], ["O", 0.2388, 0.1105, 0.6359], ["Dy", 0.1684, 0.8884, 0.7636], ["O", 0.7549, 0.0929, 0.3752], ["O", 0.3208, 0.2682, 0.367], ["La", 0.8861, 0.971, 0.8152], ["La", 0.1263, 0.2004, 0.7918], ["Dy", 0.1284, 0.2423, 0.3055], ["La", 0.9298, 0.273, 0.0288], ["O", 0.456, 0.2153, 0.5753], ["O", 0.9846, 0.3117, 0.7088], ["O", 0.2155, 0.182, 0.14], ["O", 0.4798, 0.3329, 0.9692], ["O", 0.5059, 0.5408, 0.7991], ["O", 0.8261, 0.3145, 0.5104], ["O", 0.1648, 0.042, 0.3438], ["O", 0.4975, 0.1044, 0.8022], ["O", 0.3608, 0.9002, 0.787], ["O", 0.7731, 0.6543, 0.847], ["La", 0.3794, 0.9898, 0.6005], ["Dy", 0.7086, 0.4592, 0.4834], ["O", 0.6, 0.9639, 0.5543], ["O", 0.2702, 0.3559, 0.7437], ["La", 0.1388, 0.832, 0.3294], ["O", 0.0093, 0.8857, 0.1782], ["O", 0.6541, 0.5727, 0.0392], ["O", 0.0372, 0.0218, 0.7033], ["O", 0.1372, 0.6919, 0.1583], ["La", 0.4884, 0.3162, 0.7626], ["O", 0.1123, 0.3485, 0.9479], ["O", 0.2405, 0.4754, 0.5039], ["O", 0.8221, 0.5618, 0.3641], ["O", 0.2159, 0.034, 0.9009], ["O", 0.2964, 0.5548, 0.9683], ["O", 0.1075, 0.2347, 0.4946], ["O", 0.7707, 0.0848, 0.6855], ["O", 0.5137, 0.7011, 0.2492], ["O", 0.8271, 0.575, 0.6072], ["O", 0.4715, 0.7541, 0.9762], ["O", 0.183, 0.8724, 0.5651], ["Dy", 0.617, 0.9782, 0.7453], ["Dy", 0.8028, 0.2805, 0.7021], ["O", 0.5975, 0.608, 0.5124], ["O", 0.8034, 0.3292, 0.8852], ["O", 0.6557, 0.397, 0.6681], ["Dy", 0.2818, 0.2869, 0.5543], ["O", 0.847, 0.8264, 0.6411], ["Dy", 0.8258, 0.2666, 0.3117], ["Dy", 0.1563, 0.5126, 0.8281], ["La", 0.7044, 0.6491, 0.2257], ["Dy", 0.483, 0.5306, 0.984], ["O", 0.7668, 0.3174, 0.1378], ["O", 0.4266, 0.9801, 0.4066], ["O", 0.9826, 0.1062, 0.939], ["O", 0.2965, 0.9206, 0.1205], ["Dy", 0.8064, 0.5054, 0.9598], ["O", 0.6382, 0.3403, 0.3411], ["O", 0.7069, 0.9504, 0.9035], ["La", 0.5681, 0.1549, 0.4227], ["La", 0.8447, 0.9551, 0.2445], ["O", 0.783, 0.797, 0.1057]]}, "run_times": ["r²SCAN and HSE06 on the channel's crystal in our DFT code (4 atoms): 11 s on 16 vCPUs (Intel Xeon).", "melt, quench and vibrations of the glass with PET-MAD, 6 runs (95 atoms): 1,650 to 1,878 s each on 4 vCPUs (AMD EPYC).", "r²SCAN relaxation of the glass in our DFT code, 6 runs (95 atoms): 185 to 616 s each on 16 vCPUs (AMD EPYC, Intel Xeon).", "levels of the glass in our DFT code, once with HSE06 and twice with dielectric-dependent PBE0, 6 runs (95 atoms): 263 to 731 s each on 16 vCPUs (AMD EPYC, Intel Xeon).", "melt and quench of the insulator on the channel with PET-MAD, 10 runs (277 atoms): 744 to 3,292 s each on 16 vCPUs (AMD EPYC, Intel Xeon).", "r²SCAN relaxation of the stack in our DFT code, 10 runs (367 atoms): 502 to 929 s each on 16 vCPUs (AMD EPYC, Intel Xeon)."]}